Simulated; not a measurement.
{"formula": "PSe", "space_group": "C2/m", "property": "orbital make-up of the electronic states", "method": {"name": "r²SCAN+rVV10, with Löwdin's projections of the states", "program": "our DFT code", "known_error": "In our tests on 61 crystals, our DFT code and VASP agreed within 0.05 eV on a centre and 1 point on a share nine times in ten, but another choice of orbitals often changes a share by 10 to 60% of itself, and typically moves a centre by 0.1 eV, or by 0.3 for an early metal's d and 0.7 for a metal's p."}, "notes": ["Our DFT code projects the states on free atoms' orbitals, made orthogonal by Löwdin's method, and our own script averages over energy, so counts and shares are approximate.", "A shell's centre is the mean energy of the middle 80% of its filled states, over all its element's atoms, and its marks are the means around their 10% and 90% points. Its count includes its share of the bonds, so a formally empty shell has one too.", "Energies are from the valence-band top, and states are counted down to −17 eV. A shell may have gaps between its marks, so its centre is a mean and needn't be a level. Weight in a distant band can pull a mark far out, and the centre too.", "The shares of the highest filled and the lowest empty state are means over any states that are degenerate with them. Those within 0.3 eV can differ, since a flatter band nearby can outweigh that state.", "The rest of the states lies in shells that aren't named, such as most elements' outer s, or in no orbital, as between the atoms.", "These states are calculated without spin–orbit coupling, which would split Se 4p."], "caution": "The crystal's structure or ground state is in some doubt; see the notes after the results.", "values": {"filled_shells": {"P 3p": {"electrons_per_atom": 3.1, "centre_eV": null, "lower_mark_eV": null, "upper_mark_eV": -1.4}, "Se 4p": {"electrons_per_atom": 4.2, "centre_eV": -3.47, "lower_mark_eV": -7.8, "upper_mark_eV": -1.2}}, "shares_within_0.3_eV_of_the_valence_band_top_percent": {"Se 4p": 65, "P 3p": 29, "the rest": 5}, "shares_within_0.3_eV_of_the_conduction_band_bottom_percent": {"P 3p": 55, "Se 4p": 32, "the rest": 14}, "shares_of_the_highest_filled_state_percent": {"Se 4p": 69, "P 3p": 27, "the rest": 4}, "shares_of_the_lowest_empty_state_percent": {"P 3p": 70, "Se 4p": 14, "the rest": 16}}, "structure": {"cell": {"a": 10.978, "b": 3.355, "c": 5.459, "beta": 94.65}, "sites": [["P", "4i", 0.0089, 0, 0.2049], ["Se", "4i", 0.3463, 0, 0.7641]], "relaxed_in": "r²SCAN+rVV10", "starting_structure": "a calculated one from the Alexandria database"}, "ground_state": {"method": "r²SCAN+rVV10", "program": "our DFT code", "energy_above_hull_meV_per_atom": 54, "magnetic_order": "none"}, "notes_on_the_results": {"notes": ["Part of P 3p lies far down, among the s bands, which pull its lower mark down to −11.8 eV, and can pull its centre too, which comes out at −4.70 eV, so neither is given as a value.", "The remaining notes are on the crystal's structure and ground state.", "The crystal lies 54 meV per atom above another structure of this formula, one from the Materials Project in space group P2_1/c.", "At its size, the gap in r²SCAN+rVV10 is typically 20 to 40% too narrow, by our tests, and can be under half the real one."]}, "run_times": {"this_property": ["Our DFT code, r²SCAN+rVV10 single point with density of states (4 atoms, 486 k-points, 2,890-point k-mesh for the density of states): 13 s on 16 vCPUs (AMD EPYC)."]}}